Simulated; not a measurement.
{"formula": "Ag(HF2)F3", "space_group": "P-1", "property": "refractive index and optical absorption", "method": {"name": "r²SCAN+rVV10 by independent particles, moved to HSE06's gap, without excitons, local fields, phonons or spin–orbit coupling", "program": "dft", "known_error": "We have no test on magnets, and in our tests on 54 other crystals with direct gaps over 1.2 eV, it missed the refractive index measured below the gap by 3% on average."}, "notes": ["The onsets share the error of HSE06's gap. We have no test on such magnets, and in our tests on 44 magnetic insulators of 3d metals HSE06 missed the measured gap by 0.7 eV on average.", "The remaining notes are on the crystal's structure and ground state.", "r²SCAN+rVV10 can choose the wrong magnetic order, or give one to a crystal that really has none."], "caution": "Some of these results are doubtful; see the notes after them.", "structure": {"cell": {"a": 4.088, "b": 4.677, "c": 5.245, "alpha": 91.58, "beta": 110.59, "gamma": 114.69}, "sites": [["Ag", "1a", 0, 0, 0], ["H", "1b", 0, 0, 0.5], ["F", "1d", 0.5, 0, 0], ["F", "2i", 0.0791, 0.8674, 0.364], ["F", "2i", 0.2914, 0.4267, 0.2014]], "relaxed_in": "r²SCAN+rVV10", "starting_structure": "a calculated one from the Alexandria database"}, "values": {"refractive_index_at_long_wavelengths": 3.04, "electronic_permittivity": 11.4, "refractive_index_at_589_nm": 2.1, "refractive_index_at_589_nm_by_polarisation": {"along a": 1.86, "at 37° from c": 2.05, "at 49° from b": 2.39}, "birefringence_at_long_wavelengths": 3.28, "birefringence_at_589_nm": 0.529, "abbe_number": null, "onset_of_direct_absorption_at_1_per_μm_eV": 1.8, "onset_above_band_gap_eV": 0.05, "onset_of_direct_absorption_at_10_per_μm_eV": 1.8, "direct_absorption_at_589_nm_per_μm": null, "efficiency_of_an_ideal_solar_cell_0.5_μm_thick_by_direct_absorption_percent": 26.3}, "ground_state": {"method": "r²SCAN+rVV10", "program": "dft", "energy_above_hull_meV_per_atom": 43, "magnetic_order": "antiferromagnetic"}, "notes_on_the_results": {"notes": ["Every transition is moved up by 1.38 eV, which makes the least direct gap 1.80 eV, as in HSE06. The band gap in HSE06 is 1.75 eV, and without phonons nothing is absorbed between the two.", "The transition across r²SCAN+rVV10's least direct gap is allowed: its Kane energy 2|p|²/m is 1.39 eV, as a mean over polarisations.", "Some polarisation reaches 1 per μm at 1.80 eV, and at 2.09 eV all of them do, a spread of 0.30 eV. The first polarisation lies along a and the last nearly perpendicular to the ac plane, 90° apart.", "Up to 9 eV, the mean ε₂, smoothed by 0.1 eV, has 5 peaks, of which the lowest in energy and the most prominent are 69 at 1.8 eV, 3.7 at 3.1 eV, 5.8 at 4.5 eV and 7.2 at 5.3 eV.", "Light of 589 nm lies above the direct gap, so the index there is the real part of a complex one, which we haven't tested and which can change fast with the wavelength. The mean index doesn't rise from 656 nm to 486, where it is 3.57 and 1.55, so it has no Abbe number.", "The mean indices, the absorption, its onsets and the efficiency are from n and k averaged over the three principal polarisations, whose permittivities are the eigenvalues of the complex tensor. The electronic permittivity is the mean of those eigenvalues in the static limit, and so needn't be the mean index squared. At 589 nm the three polarisations have indices of 1.86, 2.06 and 2.38, and coefficients 4πk/λ of 188, 2.3 and 1.9 per μm. The onsets that are given for single polarisations are for linear ones, which needn't be these. Where the polarisations differ much, a real film or powder can be far from their mean, depending on its grains' size and orientation. For the first polarisation, ε₁ is negative, and a flat face would reflect 91% of the light, so the coefficient says how fast light dies away inside the crystal, and not how much of a beam is absorbed. No mean absorption is given at that wavelength, since at least one polarisation both absorbs and has a negative ε₁, with a reflectance of over 90%, so its coefficient is no fair measure of its absorption. Strong transitions at lower photon energies push at least one polarisation's ε₁ near or below zero there. Local fields and those transitions' lifetimes would move and weaken that resonance, so the values at this wavelength are only rough.", "Sunlight (AM1.5G) offers 21.2 mA/cm² above the band gap of 1.75 eV, of which a film 500 nm thick on a mirror, with no reflection at its front, absorbs 19.8. With only the radiative loss of a perfect absorber with that gap, a film's efficiency would be 26.3%. That is as uncertain as the absorption near the edge.", "At photon energies where a polarisation has a negative ε₁ and an ε₂ under 0.05, it reflects light and hardly absorbs it, so its k counts as zero in the absorption, the onsets and the efficiency. Part of the solar current comes from photon energies at which a polarisation has a negative ε₁, and a flat face would reflect over 90% of its light. Leaving those k out would lower the efficiency from 26.3 to 19.0%.", "The shift exceeds the gap that it corrects, so the strength of the absorption near the edge is uncertain. Where that absorption is strong, the index is uncertain too, even at long wavelengths. In a magnet one shift for all transitions is crude, and those within an ion's own shell, which colour many such crystals, are missing. Local fields would lower the index and the absorption most for light polarised perpendicular to its layers. In our tests on four layered semiconductors, that index less the one within the layers was 0.2 to 0.6 too high, so a large birefringence may be half the real one, and a small one many times too small or of the wrong sign.", "The remaining notes are on the crystal's structure and ground state.", "In r²SCAN+rVV10, a gap as narrow as this crystal's is often half the real one, or less."]}, "run_times": {"this_property": ["HSE06 single point with band energies (14 atoms, 48 k-points, bands at 10 k-points, spin-polarised): 64 s on 16 vCPUs (Intel Xeon).", "r²SCAN+rVV10 single point with independent-particle optics (14 atoms, 600 k-points, 94 bands, k·p interpolation between the k-points, spin-polarised): 3.2 min on 16 vCPUs (Intel Xeon).", "r²SCAN+rVV10 single point with independent-particle optics (14 atoms, 600 k-points, 1 k-point for the optics, 17 empty bands, spin-polarised): 63 s on 16 vCPUs (AMD EPYC).", "Together these used 85 vCPU-minutes."]}}